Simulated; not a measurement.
{"series": "Loss of NH2 from Si(NH2)2Z2 as a radical, in the gas", "what_changes": "the ligand Z, which stays", "about": "These values are gathered from the members' own records, and the series may have further members that aren't given here. A pair of members is compared in the methods that have both. The methods disagree on it if two put it in opposite orders, each by more than any stated margin, and it's otherwise too close to tell if one is within that margin. Signs are counted likewise. A percentage is null where the mean size is within the margin. Agreement between methods doesn't show that they're right.", "quantities": [{"quantity": "the reaction's enthalpy at 298 K, in kJ/mol", "methods_and_checks": ["Single points, in Gaussian bases, on PBE0-D3(BJ) structures, with shared vibrational and spin–orbit terms. CCSD(T) is in a triple-zeta basis, with MP2's correction to quadruple zeta. A member may never have been made. The check that follows covers only the members that are marked as within it. On 36 measured main-group bond enthalpies (nearly all to H, halogens or alkyls, and none of them to Ga or In), ωB97M-V is off by a mean of 10 kJ/mol (3.1%), and passes the marks that were set beforehand."], "members": [{"member": "SiMe2(NH2)2 (Z = Me)", "ωB97M-V": 465.4, "PBE0-D3(BJ)": 438.2, "r²SCAN-D4": 428.5, "ωB97M(2)": 464.4, "CCSD(T)": 456.7}, {"member": "SiCl2(NH2)2 (Z = Cl)", "ωB97M-V": 473.1, "PBE0-D3(BJ)": 447.6, "r²SCAN-D4": 436.0, "ωB97M(2)": 473.7, "CCSD(T)": 466.3}, {"member": "Si(NH2)2(NMe2)2 (Z = NMe2, dimethylamido)", "ωB97M-V": 475.7, "PBE0-D3(BJ)": 446.9, "r²SCAN-D4": 435.3, "ωB97M(2)": 473.6, "CCSD(T)": 466.8}], "agreement": {"margin": 4.0, "all methods": {"on_each_member's_sign": {"agree": 3, "disagree": 0}, "on_each_pair's_order": {"agree": 2, "disagree": 0, "too_close_to_tell": 1}}, "PBE0-D3(BJ) against ωB97M-V": {"on_each_member's_sign": {"agree": 3, "disagree": 0}, "on_each_pair's_order": {"agree": 2, "disagree": 0, "too_close_to_tell": 1}, "mean_difference": -27.2, "mean_absolute_difference_as_percent_of_the_mean_size": 5.8, "mean_absolute_difference_in_changes_between_members_as_percent_of_their_mean_size": 32.0}, "r²SCAN-D4 against ωB97M-V": {"on_each_member's_sign": {"agree": 3, "disagree": 0}, "on_each_pair's_order": {"agree": 2, "disagree": 0, "too_close_to_tell": 1}, "mean_difference": -38.1, "mean_absolute_difference_as_percent_of_the_mean_size": 8.1, "mean_absolute_difference_in_changes_between_members_as_percent_of_their_mean_size": 34.0}, "ωB97M(2) against ωB97M-V": {"on_each_member's_sign": {"agree": 3, "disagree": 0}, "on_each_pair's_order": {"agree": 2, "disagree": 0, "too_close_to_tell": 1}, "mean_difference": -0.833, "mean_absolute_difference_as_percent_of_the_mean_size": 0.3, "mean_absolute_difference_in_changes_between_members_as_percent_of_their_mean_size": 26.2}, "CCSD(T) against ωB97M-V": {"on_each_member's_sign": {"agree": 3, "disagree": 0}, "on_each_pair's_order": {"agree": 2, "disagree": 0, "too_close_to_tell": 1}, "mean_difference": -8.13, "mean_absolute_difference_as_percent_of_the_mean_size": 1.7, "mean_absolute_difference_in_changes_between_members_as_percent_of_their_mean_size": 20.4}}}, {"quantity": "the length of the bond that breaks, in Å", "methods_and_checks": ["Relaxed in PBE0-D3(BJ), in the DFT code. On 33 measured gas-phase bond lengths, PBE0-D3(BJ) is off by a mean of 0.009 Å (0.5%), and passes the marks that were set beforehand."], "members": [{"member": "SiMe2(NH2)2 (Z = Me)", "PBE0-D3(BJ)": 1.721}, {"member": "SiCl2(NH2)2 (Z = Cl)", "PBE0-D3(BJ)": 1.689}, {"member": "Si(NH2)2(NMe2)2 (Z = NMe2, dimethylamido)", "PBE0-D3(BJ)": 1.723}]}]}